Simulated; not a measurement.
{"formula": "ZrPdSi", "space_group": "Pnma", "property": "Bader charges", "method": {"name": "r²SCAN, with Bader's analysis of the density", "program": "our DFT code", "known_error": "In our tests on over 100 crystals, our DFT code's and VASP's mean charges of an element differed by 0.01 e in the median, and by about 0.3 e at most, in perchlorates, where our DFT code's match a calculation with all the electrons."}, "notes": ["A Bader charge is not an oxidation state: in a salt it's usually smaller, and in an alloy it also counts how the atoms share the space.", "Our own script averages the atoms' charges, and gives any maximum of the density on a bond between two like atoms of a non-metal or metalloid to those atoms.", "Electrons between the atoms, as in an electride, count as an atom's unless the density has a maximum there."], "values": {"mean_charges_e": {"Zr": 1.6, "Pd": -0.95, "Si": -0.65}, "mean_basin_volumes_Å3": {"Zr": 13.9, "Pd": 18.5, "Si": 16.8}}, "structure": {"cell": {"a": 6.637, "b": 3.898, "c": 7.614}, "sites": [["Zr", "4c", 0.026, 0.25, 0.1807], ["Pd", "4c", 0.1427, 0.25, 0.5616], ["Si", "4c", 0.2613, 0.25, 0.8774]], "relaxed_in": "r²SCAN", "starting_structure": "a calculated one from the Materials Project"}, "ground_state": {"method": "r²SCAN", "program": "our DFT code", "energy_above_hull_meV_per_atom": 0, "magnetic_order": "none"}, "run_times": {"this_property": ["Our DFT code, r²SCAN single point with Bader charges (12 atoms, 450 k-points): 23 s on 4 vCPUs (AMD EPYC)."]}}